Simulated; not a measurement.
{"formula": "C4H12O3Si", "space_group": "P2_1/c", "property": "effective masses", "method": {"name": "r²SCAN+rVV10 without spin–orbit coupling or phonons, as the bare bands' conductivity masses, averaged over each edge's carriers at 300 K", "program": "The DFT code and BoltzTraP2 26.3.1"}, "notes": ["A carrier's mass is the harmonic mean over directions.", "The distance to the next band is the least at one k-point, among the states within 0.1 eV of the edge.", "Coordinates of k are in the reciprocal axes of the conventional cell.", "The remaining notes are on the crystal's structure and ground state.", "In a crystal of molecules, the gap in r²SCAN+rVV10 was typically 35 to 45% narrower than by G₀W₀ in our tests."], "caution": "Some of these results are doubtful; see the notes after them.", "values": {"electron_mass_mₑ": 1.1, "electron_masses_by_direction_mₑ": {"at 2° from a": 0.6, "at 2° from the normal to the ab plane": 1.5, "along b": 2.1}, "electron_density_of_states_mass_mₑ": 1.2, "effective_density_of_conduction_states_at_300_K_per_cm3": 3.3e+19, "conduction_bottom_at": "Γ", "distance_to_the_next_conduction_band_eV": 0.22, "hole_mass_mₑ": 11, "hole_masses_by_direction_mₑ": {"at 4° from the normal to the ab plane": 7.2, "along b": 11, "at 4° from a": 20}, "hole_density_of_states_mass_mₑ": 14, "effective_density_of_valence_states_at_300_K_per_cm3": 1.3e+21, "valence_top_at": "near k = (0, 0.33, 0)", "distance_to_the_next_valence_band_eV": 0.0}, "structure": {"cell": {"a": 7.151, "b": 8.208, "c": 11.909, "beta": 99.55}, "sites": [["H", "4e", -0.0039, 0.1429, 0.0277], ["H", "4e", 0.0266, 0.648, 0.002], ["H", "4e", 0.1222, 0.1408, 0.2145], ["H", "4e", 0.1784, 0.6234, 0.7589], ["H", "4e", 0.1745, 0.0062, 0.7629], ["H", "4e", 0.2843, 0.7317, 0.5944], ["H", "4e", 0.285, 0.5644, 0.3986], ["H", "4e", 0.3333, 0.6336, 0.9375], ["H", "4e", 0.3656, 0.1113, 0.2644], ["H", "4e", 0.356, 0.1053, 0.5736], ["H", "4e", 0.4168, 0.0461, 0.8111], ["H", "4e", 0.4143, 0.1863, 0.0939], ["Si", "4e", 0.2209, 0.2331, 0.9033], ["C", "4e", 0.0111, 0.7329, 0.5415], ["C", "4e", 0.2249, 0.1074, 0.2902], ["C", "4e", 0.2782, 0.0366, 0.8382], ["C", "4e", 0.4022, 0.2138, 0.5317], ["O", "4e", 0.1722, 0.7012, 0.6276], ["O", "4e", 0.1851, 0.5537, 0.8269], ["O", "4e", 0.4182, 0.6826, 0.0028]], "relaxed_in": "r²SCAN+rVV10", "starting_structure": "a measured one from the Crystallography Open Database"}, "ground_state": {"method": "r²SCAN+rVV10", "program": "dft", "energy_above_hull_meV_per_atom": 355, "magnetic_order": "none"}, "notes_on_the_results": {"notes": ["HSE06 puts the valence top at zone-boundary point k = (0.5, 0, 0), so the holes' masses may differ from these.", "The remaining notes are on the crystal's structure and ground state.", "Its volume ends 5% smaller than in the measured structure from which it began. The calculation leaves out thermal and zero-point expansion."], "on_the_method": {"known_error": "We have no test on crystals of molecules or on bands as narrow as its holes', whose masses depend strongly on the functional, and whose real carriers often hop as small polarons."}}, "run_times": {"this_property": ["r²SCAN+rVV10 single point with band energies, 7 runs (80 atoms, 18 k-points): from 9 s (bands at 1 k-point) to 2.1 min (bands at 320 k-points) on 16 vCPUs (Intel Xeon), summing to 5.7 min.", "BoltzTraP2, band interpolation and Boltzmann transport (80 atoms, 16 bands, 522 irreducible k-points): 13 s on 4 vCPUs (AMD EPYC).", "Together these used 92 vCPU-minutes."]}}